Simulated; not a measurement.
{"formula": "BaPtO3", "space_group": "C2/m", "property": "elastic stiffness", "method": {"name": "r²SCAN, from the stresses under strains of about 1% with the atoms relaxed, at 0 K", "program": "dft", "known_error": "In our tests of r²SCAN on semiconductors and insulators without moments, the bulk modulus was typically 6% from the measured one (167 crystals), and the shear modulus 4%, mostly too high (57)."}, "notes": ["The constants are the independent ones, in Voigt's notation, with x along a and y in the plane of a and b.", "The first three moduli are a polycrystal's, as Hill's means of Reuss's and Voigt's bounds, and they give the sound speeds and the Debye temperature. The hydrostatic bulk modulus is a single crystal's, in the limit of zero pressure. The minimum conductivity is Cahill's estimate of what vibrations alone would carry in the same solid fully disordered, at high temperature, and isn't the crystal's.", "An elastically stable crystal can still have unstable vibrations.", "The values leave out spin–orbit coupling.", "The remaining notes are on the crystal's structure and ground state.", "In our tests on compounds of Rh, Ir, Pd, Pt or Au with oxygen or a halogen, the gap in r²SCAN was typically 30 to 50% narrower than HSE06's, which may itself be too wide.", "With spin–orbit coupling a gap in r²SCAN is usually too narrow, so it needn't be nearer the real one than the gap without."], "caution": "Some of these results are doubtful; see the notes after them.", "values": {"bulk_modulus_GPa": 84.0, "shear_modulus_GPa": 31.1, "young_modulus_GPa": 83.0, "poisson_ratio": 0.34, "elastically_stable": true, "elastic_constants_GPa": {"C11": 116, "C12": 46.2, "C13": 53.9, "C22": 135, "C23": 47.9, "C33": 265, "C44": 10.0, "C55": 32.4, "C66": 32.0, "C15": 18.1, "C25": 5.6, "C35": -14.9, "C46": 4.4}, "density_g_per_cm3": 8.2, "hydrostatic_bulk_modulus_GPa": 77.8, "bulk_modulus_bounds_GPa": [77.8, 90.1], "shear_modulus_bounds_GPa": [22.8, 39.4], "universal_anisotropy_index": 3.8, "bulk_over_shear_modulus": 2.7, "young_moduli_along_x_y_z_GPa": [83.0, 113, 216], "linear_compressibilities_along_x_y_z_per_TPa": [6.73, 4.82, 1.31], "longitudinal_sound_speed_km_per_s": 3.91, "transverse_sound_speed_km_per_s": 1.95, "mean_sound_speed_km_per_s": 2.18, "debye_temperature_K": 261, "minimum_lattice_thermal_conductivity_W_per_m_K": 0.7}, "structure": {"cell": {"a": 10.056, "b": 5.668, "c": 5.547, "beta": 103.01}, "sites": [["Ba", "4i", 0.3301, 0, 0.2693], ["Pt", "2a", 0, 0, 0], ["Pt", "2c", 0, 0, 0.5], ["O", "4i", 0.1521, 0, 0.8133], ["O", "8j", 0.0766, 0.227, 0.2836]], "relaxed_in": "r²SCAN", "starting_structure": "a calculated one from the Open Quantum Materials Database"}, "ground_state": {"method": "r²SCAN", "program": "dft", "energy_above_hull_meV_per_atom": 24, "magnetic_order": "none"}, "notes_on_the_results": {"notes": ["The crystal is so anisotropic that its polycrystal's shear modulus, and what follows from that, is only a rough guide.", "The remaining notes are on the crystal's structure and ground state.", "The crystal lies 24 meV per atom above another structure of this formula, one built by analogy with a form of BaMnO₃, in space group P6_3cm."]}, "run_times": {"this_property": ["r²SCAN relaxation in a fixed cell for the elastic constants, 9 runs (10 atoms, 135 k-points): from 6 s (3 steps) to 13 s (4 steps) on 16 vCPUs, summing to 87 s."]}}